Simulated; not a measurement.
{"formula": "LaScNi2", "space_group": "Amm2", "property": "optical response and colour of a metal", "method": {"name": "r²SCAN", "program": "dft", "known_error": "In our tests on 21 metals, its reflectance near 633 nm missed the measured one by 4 percentage points in the median, but by 19 to 28 in copper, TiN and AuAl₂, and in an earlier test by 38 in VN."}, "notes": ["The spectrum is that of independent particles, without local fields or spin–orbit coupling. The free electrons' damping isn't calculated, but taken as 0.1 eV. The transitions between bands are smeared by 0.1 eV, and their lifetimes, which would smooth peaks and dips, are left out.", "A reflectance is a flat surface's at normal incidence, and the colour is that of its mirror reflection in daylight. They and ε are means over polarisations. The film is free-standing and has that mean ε, and the sunlight is AM1.5G. The sphere is far smaller than the wavelength, and a value for a range is a mean over photon energy.", "r²SCAN misplaces the f levels of La, so the transitions from or to them are unreliable.", "The lowest plasmon is taken as the first energy at which ε₁ rises through zero with an ε₂ under 2, or under 5 if that zero is sharp. The strongest peak of energy loss can lie far higher. Over 8 eV ε₁ often grazes zero, so the plasmon can be many eV wide, and another zero could have counted. Its energy hasn't been tested against measurement."], "structure": {"cell": {"a": 4.309, "b": 3.598, "c": 9.987}, "sites": [["La", "2a", 0, 0, 0], ["Sc", "2b", 0.5, 0, 0.2762], ["Ni", "2a", 0, 0, 0.7261], ["Ni", "2b", 0.5, 0, 0.5821]], "relaxed_in": "r²SCAN", "starting_structure": "a calculated one from the Alexandria database"}, "values": {"unscreened_plasma_energy_of_free_electrons_eV": 3.75, "least_unscreened_plasma_energy_over_polarisations_eV": 2.81, "polarisation_of_plasmon_and_onset": "along a", "lowest_plasmon_eV": 12.04, "interband_onset_eV": null, "reflectance_percent": {"450 nm": 54, "550 nm": 54, "633 nm": 53, "650 nm": 53}, "permittivity_at_633_nm": {"ε1": 2.9, "ε2": 21}, "interband_ε2": {"0.5 eV": 58, "0.75 eV": 42, "1 eV": 33, "1.25 eV": 26, "1.5 eV": 19, "2 eV": 20, "3 eV": 14, "5 eV": 8.1}, "colour_CIELAB": {"L*": 78, "a*": -1, "b*": 0, "C*": 1}, "sunlight_absorbed_by_an_opaque_piece_percent": 42, "daylight_through_a_10_nm_film_percent": 22, "width_of_hyperbolic_range_eV": 0.0, "absorption_of_a_small_sphere_in_water_um2_per_um3": {"400 to 700 nm": 15, "700 to 1350 nm": 5.9}, "mean_interband_ε2_from_800_to_2500_nm": 33}, "ground_state": {"method": "r²SCAN", "program": "dft", "energy_above_hull_meV_per_atom": 80, "magnetic_order": "none"}, "notes_on_the_results": {"notes": ["The free electrons' plasma energy is 3.75 eV (4.2 along a, 4.0 along b and 2.8 along c). The plasmon is given for light polarised along a, where the crystal conducts best. That polarisation's ε₁ first rises through zero at 8.10 eV, but with an ε₂ of 2.6 that is too damped to count as a plasmon. With such a loss a zero counts only if its width is under a fifth of its energy, and this one's width is 2.03 eV. The lowest zero that is sharp, or has little loss, is the plasmon at 12.04 eV.", "For light polarised along a, the ε₂ of the transitions between bands is already over 1 at 0.3 eV, the lowest energy that is looked at, so no onset is given. A clear window, in which it stays under 1 just above the plasmon, is looked for only where the plasmon lies under 5 eV.", "At 633 nm, by axis, ε is −1.9 + 15i along a, 2.7 + 20i along b and 7.8 + 26i along c. Depending on the polarisation, it reflects 52% along a, 52% along b and 54% along c, a contrast of 3 points by the unrounded values.", "The absorption of a small sphere of it in water has no strong, clear peak between 0.5 and 5 eV, but rises to 64 μm² per μm³ by 5 eV. The sphere's plasmon needs ε₁ near −3.5 and a small ε₂.", "From 0.67 eV to 2.54 eV, ε₁ is negative for one polarisation and positive for another. But to count as hyperbolic it has to be larger in size than ε₂ in both, and no such range is 0.05 eV wide. Within that stretch it comes nearest at 1.52 eV, where ε is −5.3 + 16i along a, −3.5 + 21i along b and 6.8 + 20i along c."]}, "run_times": {"this_property": ["r²SCAN single point with independent-particle optics (4 atoms, 756 k-points, 378-point k-mesh for the optics, 81 bands, k·p interpolation between the k-points): 46 s on 4 vCPUs (AMD EPYC)."]}}